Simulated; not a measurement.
{"series": "Loss of Br from CBrₙH₄₋ₙ as a radical, in the gas", "what_changes": "the number of Br ligands, n", "about": "These values are gathered from the members' own records, and the series may have further members that aren't given here. A pair of members is compared in the methods that have both. The methods disagree on it if two put it in opposite orders, each by more than any stated margin, and it's otherwise too close to tell if one is within that margin. Signs are counted likewise. A percentage is null where the mean size is within the margin. Agreement between methods doesn't show that they're right.", "quantities": [{"quantity": "the reaction's enthalpy at 298 K, in kJ/mol", "methods_and_checks": ["Single points, in Gaussian bases, on PBE0-D3(BJ) structures, with shared vibrational and spin–orbit terms. CCSD(T) is in a triple-zeta basis, with MP2's correction to quadruple zeta. A member may never have been made. The check that follows covers only the members that are marked as within it. On 36 measured main-group bond enthalpies (nearly all to H, halogens or alkyls, and none of them to Ga or In), ωB97M-V is off by a mean of 10 kJ/mol (3.1%), and passes the marks that were set beforehand."], "members": [{"member": "CH3Br", "note": "It's within the check.", "ωB97M-V": 285.4, "PBE0-D3(BJ)": 289.2, "r²SCAN-D4": 276.4, "ωB97M(2)": 293.0, "CCSD(T)": 287.4}, {"member": "CH2Br2", "note": "It's within the check.", "ωB97M-V": 264.1, "PBE0-D3(BJ)": 266.3, "r²SCAN-D4": 256.3, "ωB97M(2)": 273.3, "CCSD(T)": 269.3}, {"member": "CHBr3", "note": "It's within the check.", "ωB97M-V": 242.7, "PBE0-D3(BJ)": 241.3, "r²SCAN-D4": 233.3, "ωB97M(2)": 252.8, "CCSD(T)": 249.4}], "agreement": {"margin": 4.0, "all methods": {"on_each_member's_sign": {"agree": 3, "disagree": 0}, "on_each_pair's_order": {"agree": 3, "disagree": 0}}, "PBE0-D3(BJ) against ωB97M-V": {"on_each_member's_sign": {"agree": 3, "disagree": 0}, "on_each_pair's_order": {"agree": 3, "disagree": 0}, "mean_difference": 1.53, "mean_absolute_difference_as_percent_of_the_mean_size": 0.9, "mean_absolute_difference_in_changes_between_members_as_percent_of_their_mean_size": 12.2}, "r²SCAN-D4 against ωB97M-V": {"on_each_member's_sign": {"agree": 3, "disagree": 0}, "on_each_pair's_order": {"agree": 3, "disagree": 0}, "mean_difference": -8.73, "mean_absolute_difference_as_percent_of_the_mean_size": 3.3, "mean_absolute_difference_in_changes_between_members_as_percent_of_their_mean_size": 3.7}, "ωB97M(2) against ωB97M-V": {"on_each_member's_sign": {"agree": 3, "disagree": 0}, "on_each_pair's_order": {"agree": 3, "disagree": 0}, "mean_difference": 8.97, "mean_absolute_difference_as_percent_of_the_mean_size": 3.4, "mean_absolute_difference_in_changes_between_members_as_percent_of_their_mean_size": 5.9}, "CCSD(T) against ωB97M-V": {"on_each_member's_sign": {"agree": 3, "disagree": 0}, "on_each_pair's_order": {"agree": 3, "disagree": 0}, "mean_difference": 4.63, "mean_absolute_difference_as_percent_of_the_mean_size": 1.8, "mean_absolute_difference_in_changes_between_members_as_percent_of_their_mean_size": 11.0}}}, {"quantity": "the length of the bond that breaks, in Å", "methods_and_checks": ["Relaxed in PBE0-D3(BJ), in the DFT code. On 33 measured gas-phase bond lengths, PBE0-D3(BJ) is off by a mean of 0.009 Å (0.5%), and passes the marks that were set beforehand."], "members": [{"member": "CH3Br", "PBE0-D3(BJ)": 1.932}, {"member": "CH2Br2", "PBE0-D3(BJ)": 1.92}, {"member": "CHBr3", "PBE0-D3(BJ)": 1.92}]}]}